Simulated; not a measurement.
{"material": "amorphous Sb₄₃Te₅₇", "family": "infrared chalcogenide glasses", "design": {"base": "Sb", "second": "Te", "second_percent": 57, "third": null, "third_percent": 0, "fourth": null, "fourth_percent": 0}, "nominal_atomic_percent": {"Sb": 43.0, "Te": 57.0}, "method": "One cell of this glass, which learned potentials quenched from the melt and DFT then relaxed. One cell's values scatter about the glass's. The melts were cooled under a load, which was chosen to bring six trial glasses near their measured densities. So fast a quench leaves more disorder than a real glass has, and the composition may really crystallise or unmix. VASP then calculated the cells in r²SCAN+rVV10 at one k-point, without spin. A cell counts as relaxed if no force is over 0.15 eV/Å. A learned potential proposes how the ions follow a strain or a field, and directions in which it slides are pinned. That can leave one cell's modulus a fifth too high. The moduli are Voigt's averages, an upper bound. Neighbours are counted within 0.4 Å of the sum of their covalent radii but not across four-membered rings, and their means are over the atoms. The mean bond length averages each kind of bond's median. The formation energy is from the elements' crystals and molecules, whose runs had their own cutoff and k-meshes, with no correction. The electrons' responses are plain r²SCAN's. The spectrum is of independent electrons on a finer mesh, with the empty bands raised by HSE06's shift. Tauc's line is fitted where α is 100,000 to 400,000 per cm. The index is at 1550 nm, from that spectrum alone. The index leaves out the defects' absorption, below the Tauc gap or under 0.25 eV in r²SCAN. A nearly gapless cell's index can be a fifth from the others'.", "check_against_measurements": {"summary": "Against measurements on chalcogenide films and glasses, this method's mean error, and its root-mean-square error in a change, were: density 3% low and 4% (32 cases, and 1 with no value); Young's modulus 14% low and 20% (32 cases); index 7% high and 11% (18 cases); dielectric constant κ 4% high and 24% (8 cases, and 2 with no value); Tauc gap 22% low and 29% (27 cases). Over amorphous materials of all sorts, they were 1% high and 2% for 50 bond lengths, and 1% high and 13% for 53 coordination numbers. Between like materials the Tauc gap did no better than predicting no change. There were too few cases to judge dielectric constant κ. No formation energy or thermal conductivity was compared.", "properties": {"density": {"bar": "met", "least_change_taken_as_resolved": "10%"}, "Young's modulus": {"bar": "missed, with an error in a change of 20%, against a bar of 13% and 44% for predicting no change", "least_change_taken_as_resolved": "22%"}, "refractive index": {"bar": "missed, with an error in a change of 11%, against a bar of 3.5% and 22% for predicting no change", "least_change_taken_as_resolved": "13%"}, "mean bond length": {"bar": "missed, with an error in a change of 2.7% among films, against a bar of 2% and 22% for predicting no change", "least_change_taken_as_resolved": "4%"}, "mean coordination number": {"bar": "missed, with an error in a change of 13% (15% among films), against a bar of 10% and 69% for predicting no change", "least_change_taken_as_resolved": "17%"}}, "failed": {"Tauc gap, between like materials": "an error in a change of 29%, against a bar of 9% and 24% for predicting no change"}}, "atoms_in_the_cell": {"Sb": 42, "Te": 56}, "density_g_per_cm3": 5.877, "youngs_modulus_gpa": 19.247, "mean_coordination": 2.531, "mean_bond_length_angstrom": 2.895, "formation_energy_ev_per_atom": 0.001, "bulk_modulus_gpa": 17.452, "shear_modulus_gpa": 7.312, "failures": [], "structure_from_the_learned_potential": {"cubic_cell_side_angstrom": 14.892, "positions_angstrom": {"Sb": [[2.08, 9.515, 14.664], [12.199, 4.167, 10.447], [5.078, 3.26, 3.034], [10.196, 10.074, 4.676], [7.123, 1.965, 7.34], [1.298, 2.736, 10.731], [1.027, 5.508, 7.065], [13.486, 8.056, 8.207], [2.176, 9.589, 5.8], [6.754, 2.342, 13.342], [13.707, 9.885, 2.523], [1.773, 7.951, 10.706], [1.259, 12.186, 0.52], [11.532, 3.128, 1.442], [12.985, 9.618, 13.009], [13.817, 11.67, 6.586], [5.037, 0.747, 10.206], [0.686, 0.649, 8.205], [11.735, 11.623, 10.98], [13.022, 14.098, 8.06], [6.512, 12.24, 3.438], [12.591, 1.032, 13.275], [4.998, 5.524, 11.673], [9.785, 4.598, 12.077], [6.876, 6.364, 8.463], [10.262, 4.776, 8.14], [9.246, 14.53, 4.447], [1.535, 1.848, 14.781], [0.159, 2.226, 4.547], [11.262, 2.908, 5.432], [4.232, 14.805, 0.369], [9.25, 0.264, 11.304], [1.284, 6.449, 2.884], [5.733, 8.511, 5.232], [5.598, 10.051, 13.835], [9.365, 7.174, 0.567], [9.451, 13.041, 9.295], [8.098, 11.452, 13.28], [3.987, 14.181, 6.942], [4.039, 9.608, 9.866], [9.751, 10.586, 1.908], [5.123, 6.816, 1.004]], "Te": [[0.783, 10.304, 12.173], [14.466, 3.922, 0.015], [9.579, 8.979, 13.265], [6.897, 5.347, 13.777], [14.728, 7.946, 0.41], [14.201, 3.18, 7.311], [12.133, 12.014, 4.099], [4.664, 12.036, 1.006], [13.283, 11.82, 0.164], [9.392, 2.69, 3.304], [2.77, 6.583, 13.066], [7.745, 8.735, 7.201], [6.12, 8.183, 11.237], [8.433, 12.048, 5.784], [14.553, 7.949, 4.772], [10.884, 13.584, 13.123], [11.898, 6.362, 6.533], [6.55, 1.456, 1.183], [6.757, 14.064, 8.403], [0.409, 0.152, 12.812], [12.057, 1.348, 10.313], [12.731, 0.542, 4.973], [3.62, 2.586, 12.369], [13.403, 4.289, 3.389], [3.839, 2.058, 7.635], [2.515, 4.572, 4.856], [1.061, 11.589, 3.238], [11.305, 7.685, 2.522], [7.181, 9.397, 2.366], [6.617, 14.332, 12.528], [8.67, 13.26, 1.693], [4.734, 11.116, 5.771], [12.314, 0.418, 1.353], [14.574, 4.648, 12.16], [8.11, 10.867, 10.496], [1.19, 10.526, 8.286], [6.728, 5.642, 3.009], [3.203, 0.296, 2.961], [7.346, 3.012, 10.051], [7.95, 4.802, 6.278], [3.435, 4.496, 1.074], [11.431, 5.963, 13.948], [2.666, 4.893, 9.303], [9.824, 1.015, 7.149], [9.595, 2.262, 13.914], [6.449, 0.25, 4.528], [12.605, 7.437, 10.78], [14.125, 12.859, 10.393], [4.086, 11.579, 12.029], [1.284, 14.244, 5.779], [0.323, 0.424, 2.073], [11.748, 10.273, 7.988], [2.915, 13.607, 9.557], [3.714, 7.563, 7.166], [9.365, 6.862, 9.84], [3.298, 8.46, 2.701]]}}, "structure_relaxed_by_dft": {"cubic_cell_side_angstrom": 15.131, "positions_angstrom": {"Sb": [[2.225, 9.554, 14.889], [12.566, 4.211, 10.652], [5.134, 3.424, 3.193], [10.41, 10.284, 4.39], [7.3, 2.012, 7.531], [2.007, 2.807, 10.097], [1.091, 5.826, 7.133], [13.34, 7.934, 8.089], [1.804, 9.687, 5.997], [7.057, 2.622, 13.825], [14.086, 10.115, 2.475], [1.687, 8.148, 10.894], [1.515, 12.342, 0.507], [11.846, 3.175, 1.533], [13.187, 9.731, 13.389], [13.887, 11.652, 6.526], [5.478, 0.564, 10.649], [0.379, 0.205, 8.398], [11.785, 11.578, 11.477], [13.037, 13.867, 8.204], [6.743, 12.492, 3.682], [12.967, 0.95, 13.307], [4.903, 5.541, 11.964], [10.234, 4.64, 12.418], [6.728, 6.874, 8.761], [10.17, 4.981, 8.375], [9.428, 14.875, 4.578], [1.592, 1.54, 14.728], [0.247, 2.316, 4.736], [11.665, 3.104, 5.595], [4.49, 0.087, 0.453], [9.468, 0.211, 11.507], [1.442, 6.442, 2.918], [5.74, 8.913, 5.253], [5.611, 10.474, 14.201], [9.59, 7.342, 0.625], [9.367, 13.155, 9.558], [8.244, 11.554, 13.526], [3.854, 14.452, 7.155], [3.935, 9.937, 10.181], [9.841, 11.078, 1.666], [5.198, 6.869, 1.086]], "Te": [[0.715, 10.375, 12.493], [14.828, 3.696, 14.675], [9.658, 9.026, 13.472], [7.037, 5.519, 13.942], [15.089, 8.055, 0.528], [14.649, 3.493, 7.431], [12.413, 12.266, 4.094], [4.75, 12.403, 1.067], [13.659, 11.921, 0.177], [9.741, 2.786, 3.45], [2.728, 6.583, 13.413], [7.744, 9.023, 7.293], [5.936, 8.339, 11.415], [8.721, 12.245, 5.805], [14.89, 7.914, 4.852], [11.112, 13.768, 13.339], [11.394, 6.506, 6.424], [6.787, 1.719, 1.403], [6.859, 14.147, 8.578], [0.371, 14.896, 12.882], [12.399, 1.298, 10.433], [13.075, 0.647, 5.244], [3.668, 2.648, 12.431], [13.632, 4.336, 3.524], [3.907, 2.091, 7.93], [2.621, 4.731, 5.009], [1.262, 11.712, 3.216], [11.631, 8.0, 2.445], [7.392, 9.682, 2.206], [6.942, 14.591, 12.906], [8.994, 13.757, 1.779], [4.664, 11.504, 5.503], [12.658, 0.461, 1.352], [15.042, 4.673, 12.096], [7.96, 11.026, 10.774], [0.686, 9.997, 8.569], [6.75, 5.79, 3.208], [3.343, 0.409, 2.984], [7.297, 2.808, 10.313], [7.866, 4.835, 6.692], [3.568, 4.521, 1.074], [11.731, 6.094, 14.271], [2.976, 5.363, 9.307], [10.012, 1.206, 7.334], [9.891, 2.333, 14.185], [6.619, 0.185, 4.686], [12.606, 7.544, 10.777], [14.134, 12.617, 10.498], [4.058, 11.903, 12.304], [1.3, 14.522, 5.839], [0.378, 0.517, 2.08], [11.751, 10.267, 7.707], [2.479, 13.629, 9.49], [3.781, 7.979, 7.156], [9.238, 7.03, 10.117], [3.357, 8.547, 2.684]]}}, "run_times": ["melt and quench on a learned NEP in LAMMPS, and an anneal on PET-MAD-S 1.6, 6 runs (98 to 102 atoms): 1,034 to 1,215 s each on 4 vCPUs (AMD EPYC).", "r²SCAN+rVV10 relaxation in VASP, 6 runs (98 to 102 atoms): 799 to 2,122 s each on 16 vCPUs (AMD EPYC, Intel Xeon).", "r²SCAN response to a field in VASP (98 atoms): 10,219 s on 16 vCPUs (AMD EPYC).", "r²SCAN+rVV10 elastic constants in VASP, 6 runs (98 to 102 atoms): 957 to 1,372 s each on 16 vCPUs (AMD EPYC, Intel Xeon).", "HSE06 levels in VASP, 4 runs (98 to 102 atoms): 155 to 218 s each on 16 vCPUs (AMD EPYC, Intel Xeon).", "r²SCAN optical spectrum in VASP, 4 runs (98 to 102 atoms): 368 to 546 s each on 16 vCPUs (AMD EPYC, Intel Xeon).", "r²SCAN response to a field in VASP, with no result, 3 runs: 78 to 6,111 s each on 16 vCPUs (AMD EPYC, Intel Xeon)."]}